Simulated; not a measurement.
{"formula": "CaBi6O4(PO4)4", "space_group": "P-1", "property": "dielectric response", "method": {"name": "r²SCAN perturbation theory, at 0 K", "program": "dft", "known_error": "In our tests of r²SCAN on salts of Pb or Bi, without spin–orbit coupling, the static permittivity was typically 17% from the measured one and up to 68% (12 crystals), and no electronic permittivity under 10 was compared with a measurement."}, "notes": ["The indices and the reflectance, at normal incidence, hold well below the gap and above the vibrations, and the polarisability is by Clausius and Mossotti's relation. A single permittivity is a mean over directions, and the single index and the reflectance follow from the mean electronic permittivity. The principal indices are listed lowest first, and the birefringence is their spread.", "Tensors have x along a and y in the plane of a and b, and a Born tensor is that of the atom at its site's listed position, with a row for each direction of the field. An element's sites are numbered in the structure's order.", "The listed frequencies are harmonic, at Γ and transverse, with each degenerate set given once. Stability away from Γ wasn't calculated.", "The remaining notes are on the crystal's structure and ground state.", "With spin–orbit coupling a gap in r²SCAN is usually too narrow, so it needn't be nearer the real one than the gap without."], "structure": {"cell": {"a": 6.913, "b": 7.587, "c": 9.232, "alpha": 107.04, "beta": 93.77, "gamma": 112.47}, "sites": [["Ca", "1a", 0, 0, 0], ["Bi", "2i", 0.1895, 0.6973, 0.6748], ["Bi", "2i", 0.3372, 0.1327, 0.5123], ["Bi", "2i", 0.4315, 0.788, 0.0823], ["P", "2i", 0.0513, 0.2665, 0.7621], ["P", "2i", 0.3391, 0.3893, 0.2522], ["O", "2i", 0.0542, 0.7967, 0.4095], ["O", "2i", 0.1104, 0.8298, 0.146], ["O", "2i", 0.1205, 0.2432, 0.2692], ["O", "2i", 0.1491, 0.5008, 0.834], ["O", "2i", 0.225, 0.1846, 0.7603], ["O", "2i", 0.3192, 0.9079, 0.9015], ["O", "2i", 0.3446, 0.3136, 0.0794], ["O", "2i", 0.3589, 0.6086, 0.3078], ["O", "2i", 0.4472, 0.9713, 0.6349], ["O", "2i", 0.4798, 0.6212, 0.6483]], "relaxed_in": "r²SCAN", "starting_structure": "a measured one from the Crystallography Open Database"}, "values": {"static_permittivity": 29.8, "electronic_permittivity": 4.18, "ionic_permittivity": 25.6, "refractive_index": 2.05, "principal_refractive_indices": [2.006, 2.057, 2.072], "birefringence": 0.066, "reflectance_below_the_gap": 0.118, "electronic_polarisability_Å3_per_formula_unit": 51.5, "static_permittivity_tensor": [[28.9, 4.2, -5.8], [4.2, 19.2, -4.6], [-5.8, -4.6, 41.3]], "electronic_permittivity_tensor": [[4.11, 0.1, -0.03], [0.1, 4.15, 0.02], [-0.03, 0.02, 4.29]], "born_charges_e": [{"site": "Ca", "mean": 2.59, "tensor": [[2.61, 0.11, 0.1], [-0.02, 2.47, 0.01], [0.06, -0.12, 2.68]]}, {"site": "Bi1", "mean": 4.31, "tensor": [[4.77, 0.21, 0], [0.34, 4.38, -0.43], [-0.19, -0.45, 3.77]]}, {"site": "Bi2", "mean": 4.38, "tensor": [[4.26, 0.16, -0.47], [0.22, 4.35, -0.06], [-0.23, 0.04, 4.54]]}, {"site": "Bi3", "mean": 4.72, "tensor": [[4.54, -0.13, 0.01], [0.14, 4.04, -0.29], [0.16, -0.15, 5.57]]}, {"site": "P1", "mean": 4.12, "tensor": [[4.45, 0.3, -0.15], [0.02, 4.36, 0.94], [-0.36, 0.04, 3.55]]}, {"site": "P2", "mean": 4.01, "tensor": [[3.76, 0.74, 0.03], [-0.73, 4.35, 0.21], [-0.12, 0.3, 3.92]]}, {"site": "O1", "mean": -2.24, "tensor": [[-1.93, -0.45, -0.76], [-0.32, -2.13, -0.54], [-0.67, -0.38, -2.65]]}, {"site": "O2", "mean": -2.15, "tensor": [[-2.89, -0.61, 0.7], [-0.52, -1.81, 0.52], [0.75, 0.61, -1.76]]}, {"site": "O3", "mean": -2.22, "tensor": [[-3.36, -0.83, 0.26], [-0.44, -1.77, 0], [0.24, 0.13, -1.53]]}, {"site": "O4", "mean": -2.28, "tensor": [[-1.17, -0.2, -0.26], [0.02, -3.62, -0.51], [-0.27, -0.38, -2.06]]}, {"site": "O5", "mean": -2.32, "tensor": [[-3.46, 0.48, 0.45], [0.6, -1.41, 0.09], [0.15, 0.24, -2.09]]}, {"site": "O6", "mean": -2.39, "tensor": [[-1.4, -0.17, -0.55], [-0.24, -2.66, -0.16], [-0.66, -0.02, -3.12]]}, {"site": "O7", "mean": -2.12, "tensor": [[-1.93, -0.15, 0.97], [0.19, -1.43, -0.22], [0.92, -0.24, -3.0]]}, {"site": "O8", "mean": -2.25, "tensor": [[-1.41, 0, -0.21], [0.16, -3.19, -0.67], [-0.14, -0.58, -2.14]]}, {"site": "O9", "mean": -2.62, "tensor": [[-2.34, 0.18, 0.44], [-0.07, -2.75, 0.57], [0.7, 0.45, -2.76]]}, {"site": "O10", "mean": -2.25, "tensor": [[-3.19, 0.41, -0.51], [0.64, -1.97, 0.55], [-0.31, 0.42, -1.58]]}], "infrared_active_frequencies_cm-1": [62, 69, 77, 79, 83, 99, 112, 121, 126, 131, 144, 151, 163, 174, 186, 196, 211, 221, 243, 254, 277, 296, 315, 349, 376, 397, 427, 444, 465, 496, 522, 527, 553, 553, 560, 585, 592, 933, 954, 969, 978, 988, 1010, 1020, 1049], "permittivity_that_each_adds": [2.11, 0.11, 7.15, 2.68, 0.89, 0.73, 2.55, 1.43, 0.58, 0.91, 0.62, 0.65, 0.65, 0.36, 0.6, 0.18, 0.34, 0.43, 0.04, 0.18, 0.04, 0.18, 0.33, 0.28, 0.01, 0.14, 0.06, 0.02, 0.18, 0.11, 0.14, 0.11, 0.07, 0.04, 0.02, 0.04, 0.02, 0.0, 0.0, 0.03, 0.19, 0.13, 0.13, 0.03, 0.11], "other_optical_frequencies_cm-1": [44, 63, 71, 82, 89, 97, 101, 123, 130, 139, 144, 149, 160, 165, 178, 186, 197, 200, 222, 254, 267, 305, 334, 387, 391, 402, 431, 441, 468, 506, 529, 550, 551, 572, 585, 596, 607, 934, 954, 964, 977, 989, 1006, 1013, 1062], "highest_polar_longitudinal_frequency_cm-1": 1119}, "ground_state": {"method": "r²SCAN", "program": "dft", "energy_above_hull_meV_per_atom": 0, "magnetic_order": "none"}, "notes_on_the_results": {"notes": ["Of the 25.6 that the ions add to the mean permittivity, 7.15 comes from the vibration at 77 cm⁻¹ (kinetic energy 40% O, 38% Bi and 16% Ca), 2.68 from that at 79 cm⁻¹ (43% Bi, 30% Ca and 24% O) and 2.55 from that at 112 cm⁻¹ (50% O, 28% Bi and 12% P). The lowest vibration that adds 0.1 or more is at 62 cm⁻¹ (83% Bi), and adds 2.11. The polar vibrations' mean frequency, weighted by what each adds and taken over inverse squares, is 93 cm⁻¹.", "The lowest optical vibration's kinetic energy is 96% Bi, and the highest one's 57% O and 43% P.", "The structure's symmetry forbids piezoelectricity.", "The remaining notes are on the crystal's structure and ground state.", "Without spin–orbit coupling, a wide gap in r²SCAN of an oxide of Bi is typically within about 10% of the measured edge of absorption."]}, "run_times": {"this_property": ["r²SCAN DFPT Γ-point phonons, permittivity and Born charges with their ground state (31 atoms, 24 k-points, further k-points of its own for the field's response): 1.9 min on 16 vCPUs (AMD EPYC)."]}}